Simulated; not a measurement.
{"formula": "Y6ZnSi2S14", "space_group": "P3", "property": "electric field gradients and quadrupole couplings", "method": {"name": "r²SCAN", "program": "dft", "known_error": "In our tests on 74 crystals, 83 quadrupole couplings of various elements lay typically 10% from the measured ones, and within 25% four times in five, though small ones can be far off."}, "notes": ["The gradients are for atoms at rest. Vzz is the tensor's principal value of largest size. A coupling is the size of eQVzz/h, for the isotope's tabulated quadrupole moment Q (Stone, IAEA, INDC(NDS)-0833, 2021). A site's number counts its element's sites in the structure's order.", "The remaining notes are on the crystal's structure and ground state.", "The gap in r²SCAN is typically 20 to 30% too narrow, by our tests."], "values": {"sites": {"Y1": {"Vzz_1e21_V_per_m2": -5.34, "asymmetry": 0.72}, "Y2": {"Vzz_1e21_V_per_m2": -5.83, "asymmetry": 0.7}, "Zn": {"Vzz_1e21_V_per_m2": 0.132, "asymmetry": 0.0, "Vzz_axis": "along c", "isotope": "67Zn", "quadrupole_coupling_size_MHz": 0.39, "highest_NQR_line_MHz": 0.117}, "Si1": {"Vzz_1e21_V_per_m2": -0.78, "asymmetry": 0.0}, "Si2": {"Vzz_1e21_V_per_m2": -1.02, "asymmetry": 0.0}, "S1": {"Vzz_1e21_V_per_m2": 9.2, "asymmetry": 0.0, "isotope": "33S", "quadrupole_coupling_size_MHz": 15.4, "highest_NQR_line_MHz": 7.72}, "S2": {"Vzz_1e21_V_per_m2": 9.5, "asymmetry": 0.0, "isotope": "33S", "quadrupole_coupling_size_MHz": 15.9, "highest_NQR_line_MHz": 7.97}, "S3": {"Vzz_1e21_V_per_m2": 3.7, "asymmetry": 0.69, "isotope": "33S", "quadrupole_coupling_size_MHz": 6.2, "highest_NQR_line_MHz": 3.34}, "S4": {"Vzz_1e21_V_per_m2": 9.69, "asymmetry": 0.12, "isotope": "33S", "quadrupole_coupling_size_MHz": 16.3, "highest_NQR_line_MHz": 8.15}, "S5": {"Vzz_1e21_V_per_m2": 3.35, "asymmetry": 0.7, "isotope": "33S", "quadrupole_coupling_size_MHz": 5.61, "highest_NQR_line_MHz": 3.02}, "S6": {"Vzz_1e21_V_per_m2": 9.61, "asymmetry": 0.19, "isotope": "33S", "quadrupole_coupling_size_MHz": 16.1, "highest_NQR_line_MHz": 8.12}}}, "structure": {"cell": {"a": 9.836, "c": 5.692}, "sites": [["Y", "3d", 0.1312, 0.3576, 0], ["Y", "3d", 0.3572, 0.2266, 0.5037], ["Zn", "1a", 0, 0, 0.2734], ["Si", "1b", "1/3", "2/3", 0.4114], ["Si", "1c", "2/3", "1/3", 0.9192], ["S", "1b", "1/3", "2/3", 0.7804], ["S", "1c", "2/3", "1/3", 0.2875], ["S", "3d", 0.092, 0.2501, 0.5287], ["S", "3d", 0.1059, 0.5828, 0.2637], ["S", "3d", 0.2481, 0.1545, 0.0473], ["S", "3d", 0.5231, 0.1061, 0.7703]], "relaxed_in": "r²SCAN", "starting_structure": "a calculated one from the Materials Project"}, "ground_state": {"method": "r²SCAN", "program": "dft", "energy_above_hull_meV_per_atom": 8, "magnetic_order": "none"}, "run_times": {"this_property": ["r²SCAN single point with electric field gradients (23 atoms, 112 k-points): 16 s on 16 vCPUs (AMD EPYC)."]}}